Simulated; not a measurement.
{"formula": "Ni3RhIr", "space_group": "P-1", "property": "magnetocrystalline anisotropy and orbital moments", "method": {"name": "r²SCAN with spin–orbit coupling, in the projected form, by second variation, summed by tetrahedra, without the spins' canting", "program": "dft", "known_error": "On 20 ferromagnetic metals in our tests, given their measured structures and orders, it had the measured easy direction for 16 and the anisotropy constant within a factor of two for 10, but another order can reverse its sign. r²SCAN has no unique form for spins that can tilt. On 60 random magnets with small cells, in the DFT code but with smearing, older PAW data and coarser k-meshes, the spin–orbit part in its multicollinear form, which we trust less, differed from the projected form's by a median of 21%, and had the other sign for 6."}, "notes": ["The anisotropy field is 2K/M, the magnetic hardness is √(K/μ₀M²), and the bound on the energy product is for a coercivity as large as that field.", "With so heavy an element, second variation can be a third off a self-consistent result.", "The anisotropy is for 0 K, and includes the dipolar energy. We haven't tested the orbital moments against measurements.", "An element's sites are numbered as they come in the structure.", "The remaining notes are on the crystal's structure and ground state.", "r²SCAN can give a metal moments that are too large, or that the real one lacks, and can choose the wrong order."], "values": {"anisotropy_constant_MJ_per_m3": 9.38, "anisotropy_energy_meV_per_magnetic_atom": 0.71, "easy_axis": "[1 −0.20 0.05]", "hard_axis": "[0.18 1 −0.76]", "direction_is_clear_of_the_k_point_error": true, "anisotropy_field_T": 33, "magnetic_hardness_parameter": 4.87, "bound_on_the_energy_product_kJ_per_m3": 99, "spin_magnetisation_T": 0.71, "orbital_moments_μB": {"spins along [1 −0.20 0.05]": {"Ni1": 0.069, "Ni2": 0.061, "Ni3": 0.053, "Rh": 0.036, "Ir": 0.038}, "spins along [−0.43 0.81 1]": {"Ni1": 0.044, "Ni2": 0.053, "Ni3": 0.051, "Rh": 0.056, "Ir": 0.087}}}, "structure": {"cell": {"a": 4.447, "b": 5.239, "c": 5.716, "alpha": 76.74, "beta": 75.43, "gamma": 72.91}, "sites": [["Ni", "2i", 0.0005, 0.2486, 0.4984], ["Ni", "2i", 0.1939, 0.0502, 0.1028], ["Ni", "2i", 0.1968, 0.5501, 0.1037], ["Rh", "2i", 0.3956, 0.3498, 0.7064], ["Ir", "2i", 0.3984, 0.8493, 0.7057]], "relaxed_in": "r²SCAN", "starting_structure": "a calculated one from the Alexandria database"}, "ground_state": {"method": "r²SCAN", "program": "dft", "energy_above_hull_meV_per_atom": 32, "magnetic_order": "ferromagnetic"}, "notes_on_the_results": {"notes": ["Spin–orbit coupling is added to the collinear state by second variation. In r²SCAN the spin moments within atomic spheres are Ni1 0.90, Ni2 0.88, Ni3 0.90, Rh 0.65, Ir 0.55 μB. The magnetic atoms are taken to be those of Ni1, Ni2, Ni3, Rh and Ir.", "The easiest direction is [1 −0.20 0.05]. Spins along [−0.43 0.81 1] cost 0.71 meV per magnetic atom more, and along [0.18 1 −0.76], the hardest, 1.16. The barrier between the first two is K = 9.38 MJ/m³, to within about 0.27 from the k-points and how they are summed.", "In meV per magnetic atom, the energy along [−0.43 0.81 1] less that along [1 −0.20 0.05] is made of +0.67 from spin–orbit coupling in second variation with smearing, +0.04 from removing the smearing and +0.00 from the dipolar fields between the atoms (without a sample's shape). Half the change in each element's spin–orbit energy is Ni −0.12, Rh +0.03, Ir +0.75. That splits what two elements cause together equally between them, and would add up to the first part if second order were exact.", "Orbital moments are means over a site's atoms, projected on orthogonalised (Löwdin) atomic orbitals, in second variation, and positive where parallel to the atom's spin.", "The dipolar part is summed over the spin density of the run without spin–orbit coupling. It leaves out each atom's field on itself, taking an atom to be all the points that lie nearest to it.", "In its projected form, r²SCAN sees the spin density only along the direction that is being tested, so a tilt of the spins away from that direction has no exchange field. Symmetry lets the spins cant when they lie along some of these directions. The projected form leaves out the energy of that canting, which can exceed the whole anisotropy, and reverse its sign.", "The finest k-mesh has 2,592 points. The directions' energies are summed on it by tetrahedra, which have no smearing but converge more slowly with the k-mesh. The density, the spin and orbital moments and the elements' shares have a Gaussian smearing of 0.1 eV. The PAW data and the cutoff, of 627 eV, are the defaults of the DFT code."]}, "run_times": {"this_property": ["r²SCAN single point (10 atoms, 324 k-points, spin-polarised): 42 s on 8 vCPUs (Intel Xeon).", "NumPy and SciPy, dipolar sum over the spin density: 4 s on 8 vCPUs (Intel Xeon).", "r²SCAN single point with force-theorem magnetic anisotropy, continued from the converged state (10 atoms, 324 k-points, 2,592-point k-mesh for the non-self-consistent bands, spin-polarised): 9.0 min on 8 vCPUs (Intel Xeon).", "Together these used 78 vCPU-minutes."]}}